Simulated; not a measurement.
{"formula": "MnTaMoO6", "space_group": "P4_2nm", "property": "band gap and magnetic moments under pressure", "method": {"name": "r²SCAN+U (U = 1.7 eV on Mn and 2.7 eV on Mo), from cells of slightly less and more volume with the shape and atoms relaxed, at 0 K", "program": "dft", "known_error": "In our tests of r²SCAN on nine mostly stiff crystals without moments, the gap's dE/d ln V was on average 1.0 eV from the measured one and its dE/dP 7 meV per GPa, though a soft crystal's error per GPa can be many times that, and those tests say nothing of a magnet's slopes."}, "notes": ["The slopes leave out spin–orbit coupling, which can change them.", "The remaining notes are on the crystal's structure and ground state.", "The gap in r²SCAN+U may be too narrow, but a U on Mo or W can also open a gap in a crystal that is really a metal.", "r²SCAN+U can choose the wrong magnetic order, or give one to a crystal that really has none."], "values": {"gap_slope_with_pressure_meV_per_GPa": -35.9, "gap_slope_with_log_volume_eV": 6.71, "least_direct_gap_slope_with_log_volume_eV": 6.86, "log_moment_slope_with_log_volume": 0.15, "hydrostatic_bulk_modulus_GPa": 187}, "structure": {"cell": {"a": 4.704, "c": 9.413}, "sites": [["Mn", "2a", 0, 0, 0], ["Ta", "2a", 0, 0, 0.3401], ["Mo", "2a", 0, 0, 0.6674], ["O", "4c", 0.1888, 0.1888, 0.4999], ["O", "4c", 0.2076, 0.2076, 0.8238], ["O", "4c", 0.2142, 0.2142, 0.1812]], "relaxed_in": "r²SCAN+U (U = 1.7 eV on Mn and 2.7 eV on Mo)", "starting_structure": "a calculated one from the Alexandria database"}, "ground_state": {"method": "r²SCAN+U", "program": "dft", "energy_above_hull_meV_per_atom": 41, "band_gap_eV": 0.97, "band_gap_with_spin_orbit_eV": 0.95, "magnetic_order": "antiferromagnetic"}, "notes_on_the_results": {"notes": ["With 2% less and more volume (steps of 0.02 in ln V), and the shape and atoms relaxed, in the same magnetic order, the pressure changes by +3.90 and −3.58 GPa, which is a bulk modulus of 187 GPa. Each 1% of volume changes a by 0.36% and c by 0.27%.", "The r²SCAN+U gap changes by −133 meV when squeezed and by +135 meV when stretched, so dE/d ln V is 6.71 eV and dE/dP is −35.9 meV per GPa.", "The least direct gap changes by −139 meV when squeezed and by +136 meV when stretched, so its dE/d ln V is 6.86 eV and its dE/dP is −36.7 meV per GPa.", "The integral of the spin density's size, which is 0.67 μB per atom, changes by −0.29% when squeezed and by +0.30% when stretched, so d ln m/d ln V is 0.15."]}, "run_times": {"this_property": ["r²SCAN+U relaxation in a fixed cell, 5 runs (36 atoms, 100 k-points, spin-polarised): from 33 s (2 steps) to 72 s (6 steps) on 16 vCPUs (AMD EPYC), summing to 4.4 min.", "r²SCAN+U single point with band energies, 3 runs (36 atoms, 100 k-points, bands at 33 k-points, spin-polarised): 46 to 61 s each on 16 vCPUs (AMD EPYC), summing to 2.6 min.", "Together these used 1.9 vCPU-hours."]}}